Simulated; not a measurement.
{"formula": "Sc6Mg2N", "space_group": "Fm-3m", "property": "surface energy and work function", "of": {"face": "(1 1 1)", "termination": "Sc3Mg, with N at 1.29 Å beneath it as cut"}, "method": {"name": "r²SCAN on a slab", "program": "our DFT code", "known_error": "In our r²SCAN tests, work functions were 0.2 eV too low on average and up to 0.7 (37 faces of 16 crystals), and five elements' mean surface energies within 21% of measurement; compounds' are untested."}, "notes": ["The surface stress is rough: in our test on one face of a metal, it went from 0.8 to 1.9 N/m with the mesh and the thickness.", "The cut breaks 16.6 Sc–Mg (3.23 Å) and 16.6 Sc–Sc (3.33 Å) bonds per nm², for the two new faces together.", "The slab is bare and stoichiometric. A learned potential (PET-OMat) chose its cut and starting positions, from which r²SCAN relaxed it. A reconstruction may have been missed, and no other thickness was tried."], "structure": {"cell": {"a": 9.136}, "sites": [["Sc", "24e", 0.2423, 0, 0], ["Mg", "8c", 0.25, 0.25, 0.25], ["N", "4a", 0, 0, 0]], "relaxed_in": "r²SCAN", "starting_structure": "a calculated one from the Alexandria database", "slab": {"atoms": 27, "thickness_A": 15.8, "surface_cell": {"a": 6.46, "b": 6.46, "gamma": 120.0}}}, "values": {"surface_energy_J_per_m2": 1.28, "work_function_eV": 4.02, "tensile_surface_stress_averaged_over_directions_N_per_m": 0.6, "outer_atoms_move_out_from_slab_middle_A": {"Sc": 0.03, "Mg": -0.02}}, "ground_state": {"method": "r²SCAN", "program": "our DFT code", "energy_above_hull_meV_per_atom": 33, "magnetic_order": "none"}, "repeats": [{"of": "a slab", "report": ["VASP repeated this slab, with its atoms where our DFT code left them. Its figures, with our DFT code's in brackets, are: surface energy 1.28 J/m² (1.28 J/m²); surface stress 0.6 N/m (0.6 N/m); work function 4.02 eV (4.02 eV).", "Its runs were for 2 slabs together."]}], "run_times": {"this_property": ["The learned potential PET-OMat, first guess at the structure, which DFT may not use (9 atoms): 10 s on 4 vCPUs (AMD EPYC).", "The learned potential PET-OMat, screening and relaxations of candidate slabs, 3 runs (at most 112 atoms): from 43 s (1 face) to 2.4 min (7 faces) on 16 vCPUs (AMD EPYC), summing to 4.1 min.", "Our DFT code, r²SCAN relaxation in a fixed cell (27 atoms, 36 k-points, cell with vacuum, 5 steps): 20 s on 16 vCPUs (AMD EPYC).", "Our DFT code, r²SCAN single point (27 atoms, 81 k-points, cell with vacuum): 13 s on 16 vCPUs (AMD EPYC).", "Our DFT code, r²SCAN single point, 4 runs: from 40 s (9 atoms, 1,053 k-points) to 99 s (9 atoms, 1,215 k-points) on 4 vCPUs (Intel Xeon), summing to 4.4 min.", "Our DFT code, r²SCAN single point (36 atoms, 54 k-points, cell with vacuum): 45 s on 16 vCPUs (AMD EPYC).", "Our DFT code, r²SCAN relaxation in a fixed cell, 2 runs (cell with vacuum): 54 s (27 atoms, 36 k-points, 4 steps) and 2.3 min (36 atoms, 24 k-points, 5 steps) on 4 vCPUs.", "Together these used 1.9 vCPU-hours.", "These runs were for 3 cuts of its faces together."]}}